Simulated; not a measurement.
{"material": "P-62m Pd₂Si(11-21) on Pnma Ni₂Si(001)", "family": "joints between two conductors", "design": {"substrate": "Ni2Si", "film": "Pd2Si", "fit": 1}, "method": "One abrupt interface between two stoichiometric slabs in vacuum, at 0 K, with the film strained to the substrate. Indices are on the axes of each space group's standard setting. Each crystal was relaxed beforehand in r²SCAN+rVV10 in VASP. The learned potential PET-MAD ranked its faces and endings, and with D3 chose the arrangement, and but for magnetic metals and some other magnets set the film's thinning and inner displacements and each slab's far face, which DFT holds as they are. r²SCAN+rVV10 in our DFT code (PAW, 480 eV, dipole correction) relaxed up to 6 Å on each side of the interface, and the same atoms of each slab alone, for up to three pairs of endings. The values are those of the pair with the highest work of separation less the cost of its two cuts, which is the potential's less what the bare slabs gain in DFT.", "check_against_measurements": {"summary": "The works were compared with published values for 30 pairs. The 6 pairs of solid elements, whose values rest on estimated surface energies, were 0.27 J/m² off (root mean square), but the 24 of a metal on a carbide, nitride or boride, mostly measured as liquid drops and then raised by 28% (the median by which the solid metals' calculated surface energies exceed their liquids' measured surface tensions), were 1.3 J/m² too high on average, and their differences hardly beat predicting none (1.15 against 1.26 J/m²). The work functions of 41 faces, nearly all of elements, were 0.31 eV off, and 0.11 eV too low on average. Works between other compounds, and the distance, are unchecked. About a fifth of the library was added after this comparison: most of its magnets, ordered alloys and semimetals, every crystal of over 24 atoms, and those with Pr, Nd or a noble gas.", "properties": {"work of separation": {"bar": "missed, with an error in a change of 1.18 J/m², against a bar of 0.45 and 1.44 for predicting no change", "least_change_taken_as_resolved": "1.45 J/m²"}, "contact potential": {"bar": "missed, with an error in a change of 0.41 eV, against a bar of 0.30 and 0.82 for predicting no change", "least_change_taken_as_resolved": "0.45 eV"}}}, "warnings": ["Nothing tests how far the two crystals would react in time, or whether this interface could be grown. Other faces, endings or oxygen contents can give very different values."], "caution": "Some of these results are doubtful; see the notes after them.", "substrate": {"formula": "Ni2Si", "space_group": "Pnma", "lattice_lengths_A": [4.913, 3.698, 6.996], "face": "(001)", "cells_in_the_ending": 1, "outer_planes_before_relaxing": "Ni, Si at 0.6 Å, Ni at 1.0 Å, Ni at 1.9 Å", "on_the_relaxed_bare_face": "each element's outermost atom lies at a depth of 0.0 Å for Ni and 0.4 Å for Si", "bare_work_function_eV": 4.74}, "film": {"formula": "Pd2Si", "space_group": "P-62m", "lattice_lengths_A": [6.466, 6.466, 3.492], "face": "(11-21)", "cells_in_the_ending": 1, "outer_planes_before_relaxing": "Pd₂Si₂, Pd₃ at 0.6 Å, PdSi at 1.2 Å, Pd₂Si₂ at 2.5 Å", "on_the_relaxed_bare_face": "each element's outermost atom lies at a depth of 0.0 Å for Si and 0.0 Å for Pd", "note": "The lattice lengths are the unstrained crystal's, and the bare levels the strained film's.", "bare_work_function_eV": 5.07}, "fit": "2 cells of Pd₂Si(11-21) on 6 of Ni₂Si(001), with [11-2-6] along [100], in 109.0 Å² and 234 atoms; the film is strained by +3.2% and −0.9% in the plane and −0.4% along its normal", "values": {"work_of_separation_J_per_m2": 3.17, "shortest_distance_across_A": 2.23, "contact_potential_eV": 0.33}, "standard_errors": {"work_of_separation_J_per_m2": 0.03, "contact_potential_eV": 0.09, "shortest_distance_across_A": 0.02}, "definitions": {"work_of_separation_J_per_m2": "The energy to part the interface into two relaxed slabs, with the film still strained.", "shortest_distance_across_A": "The shortest distance between an atom of the substrate and one of the film.", "contact_potential_eV": "The film's work function less the substrate's, on the bare faces that join.", "standard_errors": "Rough allowances for tied endings, a field in a slab, charge in r²SCAN's bands or a semimetal's gap on the k-mesh. They aren't statistical, and leave out the method's own error."}, "search": ["the learned potential PET-MAD, with D3's dispersion, relaxed 48 placings of 3 pairs of endings, and has a work of separation of 3.47 J/m² for this one", "Ni₂Si ends, before relaxing and in one cell of its face, in Ni, Si at 0.6 Å, Ni at 1.0 Å, Ni at 1.9 Å", "Pd₂Si ends, before relaxing and in one cell of its face, in Pd₂Si₂, Pd₃ at 0.6 Å, PdSi at 1.2 Å, Pd₂Si₂ at 2.5 Å"], "other_endings": ["in the same DFT with Ni₂Si ending in Ni, Si at 0.4 Å, Ni at 1.0 Å, Ni at 1.6 Å, which ranks 0.05 J/m² behind: contact potential +0.51 eV and work of separation 3.11 J/m², with a bare work function of 4.57 eV for Ni₂Si and Si–Ni nearest across (its joined cell's furthest atom, of Si, moved 1.48 Å; less sure, for a rearranged joined cell)", "in the same DFT with Ni₂Si ending in Si, Ni at 0.4 Å, Ni at 1.2 Å, Si at 1.6 Å, which ranks 0.17 J/m² behind: contact potential +0.08 eV and work of separation 3.04 J/m², with a bare work function of 4.99 eV for Ni₂Si and Si–Ni nearest across (its joined cell's furthest atom, of Pd, moved 0.44 Å)", "another pair of endings ties with the first, in this ranking or in the potential's alone, so its values could have come first"], "bonding": "shortest distance across 2.23 Å (Si–Ni, the film's atom first); contacts within 1.17 times their covalent radii and 0.7 Å of both atoms' shortest: Si–Ni 9.2 per nm² at 2.23–2.56 Å, Pd–Si 9.2 per nm² at 2.40–2.82 Å, Pd–Ni 21.1 per nm² at 2.47–2.93 Å, Si–Si 1.8 per nm² at 2.53–2.54 Å", "structure": {"cell_A": [[0.0, 9.826, 0.0], [-11.094, 0.0, 0.0], [0.0, 0.0, 38.4]], "symbols": "Ni Si Ni Ni Si Ni Ni Si Ni Ni Si Ni Ni Si Ni Ni Si Ni Ni Si Ni Ni Si Ni Ni Si Ni Ni Si Ni Ni Si Ni Ni Si Ni Ni Si Ni Ni Si Ni Ni Si Ni Ni Si Ni Ni Si Ni Ni Si Ni Ni Si Ni Ni Si Ni Ni Si Ni Ni Si Ni Ni Si Ni Ni Si Ni Ni Si Ni Ni Si Ni Ni Si Ni Ni Si Ni Ni Si Ni Ni Si Ni Ni Si Ni Ni Si Ni Ni Si Ni Ni Si Ni Ni Si Ni Ni Si Ni Ni Si Ni Ni Si Ni Ni Si Ni Ni Si Ni Ni Si Ni Ni Si Ni Ni Si Ni Ni Si Ni Ni Si Ni Ni Si Ni Ni Si Ni Ni Si Ni Si Pd Pd Pd Pd Pd Pd Si Si Si Pd Pd Pd Pd Pd Pd Si Si Si Pd Pd Pd Pd Pd Pd Si Si Si Pd Pd Pd Pd Pd Pd Si Si Si Pd Pd Pd Pd Pd Pd Si Si Si Pd Pd Pd Pd Pd Pd Si Si Si Pd Pd Pd Pd Pd Pd Si Si Si Pd Pd Pd Pd Pd Pd Si Si Si Pd Pd Pd Pd Pd Pd Si Si Si Pd Pd Pd Pd Pd Pd Si Si", "substrate_atoms": 144, "positions_from_the_learned_potential_A": [[-6.47, 4.71, 6.82], [-4.62, 0.96, 7.31], [-4.62, 3.28, 7.69], [-6.47, 1.69, 8.48], [-6.47, 3.92, 8.91], [-4.63, 0.26, 9.6], [-4.62, 2.71, 10.15], [-6.47, 1.48, 10.79], [-6.47, 4.1, 11.18], [-4.62, 0.84, 12.01], [-4.62, 3.48, 12.39], [-6.47, 2.25, 13.04], [-6.47, 4.7, 13.65], [-4.62, 1.03, 14.29], [-4.61, 3.31, 14.69], [-6.47, 1.67, 15.49], [-6.47, 3.94, 15.86], [-4.64, 0.26, 16.53], [-4.56, 2.71, 17.19], [-6.47, 1.36, 17.71], [-6.47, 4.27, 18.08], [-4.7, 0.73, 19.06], [-4.66, 3.72, 19.27], [-6.47, 2.38, 19.72], [-6.47, 9.62, 6.82], [-4.62, 5.88, 7.31], [-4.62, 8.19, 7.69], [-6.47, 6.6, 8.48], [-6.47, 8.83, 8.91], [-4.63, 5.17, 9.6], [-4.62, 7.62, 10.15], [-6.47, 6.39, 10.79], [-6.47, 9.02, 11.18], [-4.62, 5.75, 12.01], [-4.62, 8.4, 12.39], [-6.47, 7.16, 13.04], [-6.47, 9.62, 13.65], [-4.62, 5.94, 14.29], [-4.62, 8.23, 14.67], [-6.47, 6.57, 15.49], [-6.47, 8.84, 15.88], [-4.61, 5.18, 16.54], [-4.61, 7.67, 17.09], [-6.47, 6.49, 17.74], [-6.47, 8.95, 18.21], [-4.59, 5.92, 18.95], [-4.65, 8.31, 19.45], [-6.47, 7.02, 19.98], [-2.77, 4.71, 6.82], [-0.93, 0.96, 7.31], [-0.93, 3.28, 7.69], [-2.78, 1.69, 8.48], [-2.77, 3.92, 8.91], [-0.93, 0.26, 9.6], [-0.93, 2.71, 10.15], [-2.77, 1.48, 10.79], [-2.77, 4.1, 11.18], [-0.92, 0.84, 12.01], [-0.92, 3.48, 12.39], [-2.77, 2.25, 13.04], [-2.77, 4.7, 13.65], [-0.92, 1.03, 14.29], [-0.92, 3.3, 14.71], [-2.76, 1.66, 15.48], [-2.76, 3.94, 15.92], [-0.92, 0.27, 16.58], [-0.92, 2.72, 17.31], [-2.77, 1.26, 17.66], [-2.71, 4.31, 18.17], [-0.92, 0.78, 19.24], [-0.92, 3.56, 19.62], [-2.9, 2.34, 19.53], [-2.77, 9.62, 6.82], [-0.93, 5.88, 7.31], [-0.93, 8.19, 7.69], [-2.78, 6.6, 8.48], [-2.77, 8.83, 8.91], [-0.93, 5.17, 9.6], [-0.93, 7.62, 10.15], [-2.77, 6.39, 10.79], [-2.77, 9.02, 11.18], [-0.92, 5.75, 12.01], [-0.92, 8.4, 12.39], [-2.77, 7.16, 13.04], [-2.77, 9.62, 13.65], [-0.92, 5.94, 14.29], [-0.92, 8.23, 14.67], [-2.77, 6.57, 15.5], [-2.77, 8.86, 15.92], [-0.92, 5.21, 16.54], [-0.92, 7.68, 17.1], [-2.74, 6.52, 17.79], [-2.76, 8.94, 18.31], [-0.92, 5.86, 19.0], [-0.92, 8.32, 19.51], [-2.74, 7.14, 20.14], [-10.17, 4.71, 6.82], [-8.32, 0.96, 7.31], [-8.32, 3.28, 7.69], [-10.17, 1.69, 8.48], [-10.17, 3.92, 8.91], [-8.32, 0.26, 9.6], [-8.32, 2.71, 10.15], [-10.17, 1.48, 10.79], [-10.17, 4.1, 11.18], [-8.32, 0.84, 12.01], [-8.32, 3.48, 12.39], [-10.17, 2.25, 13.04], [-10.17, 4.7, 13.65], [-8.32, 1.03, 14.29], [-8.33, 3.31, 14.69], [-10.18, 1.66, 15.48], [-10.18, 3.94, 15.91], [-8.31, 0.26, 16.53], [-8.39, 2.7, 17.18], [-10.18, 1.26, 17.67], [-10.23, 4.31, 18.16], [-8.24, 0.74, 19.06], [-8.28, 3.71, 19.26], [-10.05, 2.34, 19.53], [-10.17, 9.62, 6.82], [-8.32, 5.88, 7.31], [-8.32, 8.19, 7.69], [-10.17, 6.6, 8.48], [-10.17, 8.83, 8.91], [-8.32, 5.17, 9.6], [-8.32, 7.62, 10.15], [-10.17, 6.39, 10.79], [-10.17, 9.02, 11.18], [-8.32, 5.75, 12.01], [-8.32, 8.4, 12.39], [-10.17, 7.16, 13.04], [-10.17, 9.62, 13.65], [-8.32, 5.94, 14.29], [-8.33, 8.23, 14.67], [-10.17, 6.57, 15.5], [-10.17, 8.86, 15.93], [-8.32, 5.18, 16.54], [-8.33, 7.67, 17.09], [-10.19, 6.51, 17.79], [-10.17, 8.95, 18.31], [-8.35, 5.92, 18.95], [-8.29, 8.32, 19.46], [-10.19, 7.14, 20.14], [-6.46, 4.97, 31.55], [-6.46, 2.59, 31.58], [-6.46, 9.62, 31.07], [-2.35, 1.98, 31.14], [-10.57, 1.98, 31.14], [-9.85, 9.03, 30.58], [-3.06, 9.03, 30.59], [-8.32, 1.45, 30.62], [-4.6, 1.45, 30.62], [-6.46, 7.88, 29.42], [-6.46, 5.38, 29.18], [-6.46, 2.5, 28.81], [-7.93, 9.81, 28.73], [-4.99, 9.81, 28.73], [-9.78, 2.12, 28.43], [-3.14, 2.12, 28.43], [-8.3, 4.29, 28.12], [-4.61, 4.28, 28.12], [-6.46, 0.71, 26.96], [-6.46, 8.01, 26.94], [-6.45, 5.16, 26.47], [-7.92, 2.64, 26.41], [-5.0, 2.64, 26.41], [-4.24, 9.73, 26.0], [-8.68, 9.73, 26.0], [-2.76, 1.98, 25.82], [-10.16, 1.98, 25.82], [-6.46, 3.44, 24.6], [-6.46, 0.84, 24.45], [-6.47, 7.84, 24.13], [-2.32, 0.54, 23.85], [-10.6, 0.55, 23.85], [-4.34, 2.47, 23.72], [-8.57, 2.47, 23.72], [-8.29, 9.71, 23.26], [-4.63, 9.72, 23.24], [-0.91, 0.79, 21.74], [-6.46, 3.33, 22.14], [-6.47, 0.32, 21.46], [-8.08, 7.72, 21.79], [-4.85, 7.73, 21.79], [-9.83, 0.01, 21.08], [-3.09, 0.01, 21.07], [-8.34, 2.01, 21.17], [-4.59, 2.0, 21.16], [-0.91, 0.05, 31.55], [-0.91, 7.5, 31.58], [-0.91, 4.71, 31.07], [-7.9, 6.89, 31.14], [-5.02, 6.89, 31.14], [-4.31, 4.11, 30.58], [-8.61, 4.12, 30.59], [-2.77, 6.36, 30.62], [-10.14, 6.36, 30.62], [-0.91, 2.96, 29.42], [-0.91, 0.47, 29.18], [-0.92, 7.41, 28.81], [-2.38, 4.9, 28.73], [-10.53, 4.9, 28.73], [-4.23, 7.04, 28.43], [-8.69, 7.03, 28.43], [-2.76, 9.2, 28.12], [-10.16, 9.19, 28.12], [-0.91, 5.63, 26.96], [-0.91, 3.1, 26.94], [-0.91, 0.25, 26.47], [-2.37, 7.56, 26.41], [-10.55, 7.55, 26.41], [-9.85, 4.77, 26.01], [-3.07, 4.77, 26.01], [-8.27, 6.87, 25.9], [-4.64, 6.86, 25.9], [-0.92, 8.47, 24.62], [-0.91, 5.94, 24.3], [-0.92, 2.98, 24.25], [-7.94, 5.37, 24.01], [-4.98, 5.37, 24.01], [-9.57, 7.82, 24.03], [-3.35, 7.83, 24.03], [-2.77, 4.37, 23.59], [-10.15, 4.37, 23.61], [-6.46, 5.87, 22.04], [-0.91, 8.09, 22.1], [-0.91, 5.18, 21.52], [-2.32, 2.76, 21.88], [-10.61, 2.75, 21.89], [-4.25, 4.85, 21.37], [-8.67, 4.84, 21.37], [-2.76, 6.49, 22.27], [-10.16, 6.48, 22.27]], "relaxed_positions_A": [[-6.47, 4.71, 6.82], [-4.62, 0.96, 7.31], [-4.62, 3.28, 7.69], [-6.47, 1.69, 8.48], [-6.47, 3.92, 8.91], [-4.63, 0.26, 9.6], [-4.62, 2.71, 10.15], [-6.47, 1.48, 10.79], [-6.47, 4.1, 11.18], [-4.62, 0.84, 12.01], [-4.62, 3.48, 12.39], [-6.47, 2.25, 13.04], [-6.47, 4.7, 13.65], [-4.62, 1.03, 14.29], [-4.61, 3.3, 14.69], [-6.47, 1.67, 15.5], [-6.47, 3.91, 15.87], [-4.63, 0.24, 16.5], [-4.58, 2.66, 17.21], [-6.47, 1.28, 17.72], [-6.47, 4.24, 18.09], [-4.68, 0.7, 19.07], [-4.65, 3.68, 19.27], [-6.47, 2.34, 19.72], [-6.47, 9.62, 6.82], [-4.62, 5.88, 7.31], [-4.62, 8.19, 7.69], [-6.47, 6.6, 8.48], [-6.47, 8.83, 8.91], [-4.63, 5.17, 9.6], [-4.62, 7.62, 10.15], [-6.47, 6.39, 10.79], [-6.47, 9.02, 11.18], [-4.62, 5.75, 12.01], [-4.62, 8.4, 12.39], [-6.47, 7.16, 13.04], [-6.47, 9.62, 13.65], [-4.62, 5.94, 14.29], [-4.62, 8.22, 14.67], [-6.47, 6.54, 15.49], [-6.47, 8.79, 15.91], [-4.61, 5.15, 16.52], [-4.6, 7.65, 17.11], [-6.47, 6.45, 17.75], [-6.47, 8.9, 18.25], [-4.58, 5.9, 18.95], [-4.65, 8.29, 19.49], [-6.47, 6.97, 20.0], [-2.77, 4.71, 6.82], [-0.93, 0.96, 7.31], [-0.93, 3.28, 7.69], [-2.78, 1.69, 8.48], [-2.77, 3.92, 8.91], [-0.93, 0.26, 9.6], [-0.93, 2.71, 10.15], [-2.77, 1.48, 10.79], [-2.77, 4.1, 11.18], [-0.92, 0.84, 12.01], [-0.92, 3.48, 12.39], [-2.77, 2.25, 13.04], [-2.77, 4.7, 13.65], [-0.92, 1.03, 14.29], [-0.92, 3.3, 14.71], [-2.77, 1.65, 15.49], [-2.76, 3.89, 15.94], [-0.92, 0.25, 16.53], [-0.92, 2.68, 17.35], [-2.76, 1.2, 17.68], [-2.71, 4.28, 18.17], [-0.92, 0.74, 19.25], [-0.92, 3.56, 19.63], [-2.86, 2.31, 19.54], [-2.77, 9.62, 6.82], [-0.93, 5.88, 7.31], [-0.93, 8.19, 7.69], [-2.78, 6.6, 8.48], [-2.77, 8.83, 8.91], [-0.93, 5.17, 9.6], [-0.93, 7.62, 10.15], [-2.77, 6.39, 10.79], [-2.77, 9.02, 11.18], [-0.92, 5.75, 12.01], [-0.92, 8.4, 12.39], [-2.77, 7.16, 13.04], [-2.77, 9.62, 13.65], [-0.92, 5.94, 14.29], [-0.92, 8.22, 14.68], [-2.77, 6.55, 15.5], [-2.77, 8.81, 15.95], [-0.92, 5.17, 16.54], [-0.92, 7.66, 17.14], [-2.74, 6.47, 17.78], [-2.76, 8.9, 18.34], [-0.92, 5.85, 19.02], [-0.92, 8.31, 19.57], [-2.75, 7.11, 20.14], [-10.17, 4.71, 6.82], [-8.32, 0.96, 7.31], [-8.32, 3.28, 7.69], [-10.17, 1.69, 8.48], [-10.17, 3.92, 8.91], [-8.32, 0.26, 9.6], [-8.32, 2.71, 10.15], [-10.17, 1.48, 10.79], [-10.17, 4.1, 11.18], [-8.32, 0.84, 12.01], [-8.32, 3.48, 12.39], [-10.17, 2.25, 13.04], [-10.17, 4.7, 13.65], [-8.32, 1.03, 14.29], [-8.33, 3.3, 14.69], [-10.17, 1.65, 15.49], [-10.18, 3.89, 15.94], [-8.31, 0.24, 16.5], [-8.36, 2.66, 17.21], [-10.18, 1.21, 17.68], [-10.23, 4.28, 18.17], [-8.26, 0.71, 19.06], [-8.29, 3.68, 19.27], [-10.08, 2.31, 19.54], [-10.17, 9.62, 6.82], [-8.32, 5.88, 7.31], [-8.32, 8.19, 7.69], [-10.17, 6.6, 8.48], [-10.17, 8.83, 8.91], [-8.32, 5.17, 9.6], [-8.32, 7.62, 10.15], [-10.17, 6.39, 10.79], [-10.17, 9.02, 11.18], [-8.32, 5.75, 12.01], [-8.32, 8.4, 12.39], [-10.17, 7.16, 13.04], [-10.17, 9.62, 13.65], [-8.32, 5.94, 14.29], [-8.33, 8.22, 14.67], [-10.17, 6.55, 15.5], [-10.17, 8.81, 15.95], [-8.33, 5.15, 16.52], [-8.34, 7.65, 17.11], [-10.19, 6.47, 17.78], [-10.18, 8.9, 18.34], [-8.36, 5.9, 18.95], [-8.29, 8.29, 19.49], [-10.19, 7.11, 20.14], [-6.46, 4.95, 31.6], [-6.46, 2.57, 31.63], [-6.47, 9.6, 31.13], [-2.35, 1.96, 31.2], [-10.57, 1.96, 31.2], [-9.86, 9.01, 30.64], [-3.07, 9.01, 30.64], [-8.32, 1.43, 30.68], [-4.6, 1.43, 30.68], [-6.46, 7.86, 29.47], [-6.46, 5.37, 29.23], [-6.47, 2.48, 28.86], [-7.94, 9.8, 28.79], [-4.99, 9.8, 28.79], [-9.78, 2.1, 28.49], [-3.14, 2.1, 28.49], [-8.31, 4.27, 28.17], [-4.62, 4.26, 28.17], [-6.47, 0.7, 27.01], [-6.46, 7.99, 26.99], [-6.46, 5.14, 26.52], [-7.93, 2.63, 26.47], [-5.01, 2.62, 26.47], [-4.23, 9.72, 26.04], [-8.7, 9.72, 26.03], [-2.75, 1.96, 25.88], [-10.17, 1.96, 25.88], [-6.46, 3.41, 24.65], [-6.46, 0.82, 24.53], [-6.47, 7.77, 24.16], [-2.34, 0.49, 23.88], [-10.59, 0.49, 23.88], [-4.34, 2.46, 23.78], [-8.58, 2.46, 23.77], [-8.28, 9.65, 23.35], [-4.65, 9.65, 23.35], [-0.92, 0.82, 21.8], [-6.46, 3.31, 22.18], [-6.47, 0.37, 21.58], [-8.09, 7.73, 21.81], [-4.84, 7.73, 21.81], [-9.85, 0.03, 21.08], [-3.08, 0.03, 21.08], [-8.34, 2.01, 21.17], [-4.59, 2.01, 21.17], [-0.91, 0.03, 31.6], [-0.92, 7.48, 31.63], [-0.92, 4.69, 31.13], [-7.9, 6.88, 31.2], [-5.03, 6.88, 31.2], [-4.31, 4.1, 30.64], [-8.61, 4.1, 30.64], [-2.78, 6.34, 30.68], [-10.15, 6.34, 30.68], [-0.92, 2.94, 29.47], [-0.91, 0.45, 29.23], [-0.92, 7.39, 28.86], [-2.39, 4.88, 28.79], [-10.54, 4.88, 28.79], [-4.24, 7.02, 28.49], [-8.69, 7.02, 28.49], [-2.76, 9.18, 28.17], [-10.17, 9.17, 28.17], [-0.92, 5.61, 27.01], [-0.91, 3.08, 26.99], [-0.91, 0.23, 26.52], [-2.38, 7.54, 26.47], [-10.55, 7.53, 26.47], [-9.83, 4.8, 26.09], [-3.1, 4.79, 26.09], [-8.27, 6.87, 25.93], [-4.66, 6.87, 25.93], [-0.92, 8.44, 24.69], [-0.92, 5.88, 24.39], [-0.92, 2.9, 24.29], [-7.95, 5.31, 24.05], [-4.97, 5.31, 24.04], [-9.62, 7.75, 24.04], [-3.31, 7.76, 24.04], [-2.76, 4.34, 23.69], [-10.17, 4.34, 23.69], [-6.47, 5.89, 22.12], [-0.92, 8.06, 22.15], [-0.92, 5.16, 21.54], [-2.36, 2.76, 21.91], [-10.57, 2.76, 21.92], [-4.31, 4.85, 21.36], [-8.62, 4.85, 21.36], [-2.78, 6.43, 22.26], [-10.15, 6.43, 22.26]], "largest_force_eV_per_A": 0.019}, "notes_on_the_results": {"warnings": ["The joined cell has rearranged, moving an atom of Si in Pd₂Si by 1.4 Å, and another search could end elsewhere."]}, "run_times": ["structure search with the learned potential PET-MAD and D3 (234 atoms): 581 s on 16 vCPUs (AMD EPYC).", "r²SCAN+rVV10 relaxation of a slab in our DFT code, 7 runs (90 to 234 atoms): 88 to 1,106 s each on 16 vCPUs (AMD EPYC, Intel Xeon).", "r²SCAN+rVV10 single point of a slab in our DFT code, 3 runs (234 atoms): 530 to 604 s each on 60 vCPUs (AMD EPYC).", "r²SCAN+rVV10 single point of a slab in our DFT code, 4 runs (90 to 144 atoms): 162 to 438 s each on 16 vCPUs (AMD EPYC)."]}